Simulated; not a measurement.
{"series": "Exchange of hydroxide, oxide or water for HF, to give M(VI) with 5 × fluoride, at a net charge of 0", "what_changes": "the element M", "about": "These values are gathered from the members' own records, and the series may have further members that aren't given here. A pair of members is compared in the methods that have both. The methods disagree on it if two put it in opposite orders, each by more than any stated margin, and it's otherwise too close to tell if one is within that margin. Signs are counted likewise. A percentage is null where the mean size is within the margin. Agreement between methods doesn't show that they're right.", "quantities": [{"quantity": "log₁₀ K of exchange, with no outer waters", "methods_and_checks": ["Single points in def2-TZVPD and SMD water, with any CCSD(T) in a local approximation (DLPNO) and near its basis limit, on B3LYP-D4's structures and vibrations of the lowest forms that a learned potential proposed, at 25 °C. Each species' form was chosen by ωB97M-V, allowing for outer waters, and so needn't be its lowest without them, or in another method. We found too few measured constants of this sort to check it. As a rough guide, this is the check of our binding constants. Against 553 binding constants that were measured, or follow from measured constants, ωB97M-V's values with no outer waters were 9.3 powers of ten off on average (185% of their mean size), with a mean error of +9.3.", {"for": ["Cr", "Mo", "W"], "about": "The local approximation can err more for a metal's oxo ions than for other species. On seven such reactions it was within 0.04 eV of canonical CCSD(T) for four, and off by 1.0, 2.2 and 2.3 powers of ten for the rest, the last being for HMnO₄'s pKa with no outer waters, which it puts at −2.0 against the canonical −4.3 (about 50% off)."}], "members": [{"member": "Cr", "note": "[CrOF₄(H₂O)] + HF ⇌ [CrF₅(OH)] + H₂O. Its record lists a doubt.", "ωB97M-V": -39.8, "PBE0-D3(BJ)": -35.8, "r²SCAN-D4": -28.8, "LC-ωPBE-D3(BJ)": -40.3, "CCSD(T)": -47.2}, {"member": "Mo", "note": "[MoOF₄(H₂O)] + HF ⇌ [MoOF₄(HF)] + H₂O.", "ωB97M-V": -6.5, "PBE0-D3(BJ)": -6.5, "r²SCAN-D4": -6.3, "LC-ωPBE-D3(BJ)": -6.8, "CCSD(T)": -7.4}, {"member": "Ru", "note": "[RuOF₄(H₂O)] + HF ⇌ [RuOF₄(HF)] + H₂O. Its record lists a doubt.", "ωB97M-V": -9.0, "PBE0-D3(BJ)": -9.1, "r²SCAN-D4": -8.9, "LC-ωPBE-D3(BJ)": -9.3}, {"member": "W", "note": "[WOF₄(H₂O)] + HF ⇌ [WF₅(OH)] + H₂O.", "ωB97M-V": -9.4, "PBE0-D3(BJ)": -8.7, "r²SCAN-D4": -6.7, "LC-ωPBE-D3(BJ)": -8.4, "CCSD(T)": -15.4}], "agreement": {"margin": 0.5, "all methods": {"on_each_member's_sign": {"agree": 4, "disagree": 0}, "on_each_pair's_order": {"agree": 4, "disagree": 0, "too_close_to_tell": 2}}, "PBE0-D3(BJ) against ωB97M-V": {"on_each_member's_sign": {"agree": 4, "disagree": 0}, "on_each_pair's_order": {"agree": 5, "disagree": 0, "too_close_to_tell": 1}, "mean_difference": 1.15, "mean_absolute_difference_as_percent_of_the_mean_size": 7.4, "mean_absolute_difference_in_changes_between_members_as_percent_of_their_mean_size": 13.0}, "r²SCAN-D4 against ωB97M-V": {"on_each_member's_sign": {"agree": 4, "disagree": 0}, "on_each_pair's_order": {"agree": 4, "disagree": 0, "too_close_to_tell": 2}, "mean_difference": 3.5, "mean_absolute_difference_as_percent_of_the_mean_size": 21.6, "mean_absolute_difference_in_changes_between_members_as_percent_of_their_mean_size": 35.1}, "LC-ωPBE-D3(BJ) against ωB97M-V": {"on_each_member's_sign": {"agree": 4, "disagree": 0}, "on_each_pair's_order": {"agree": 5, "disagree": 0, "too_close_to_tell": 1}, "mean_difference": -0.025, "mean_absolute_difference_as_percent_of_the_mean_size": 3.2, "mean_absolute_difference_in_changes_between_members_as_percent_of_their_mean_size": 4.5}, "CCSD(T) against ωB97M-V": {"on_each_member's_sign": {"agree": 3, "disagree": 0}, "on_each_pair's_order": {"agree": 3, "disagree": 0}, "mean_difference": -4.77, "mean_absolute_difference_as_percent_of_the_mean_size": 25.7, "mean_absolute_difference_in_changes_between_members_as_percent_of_their_mean_size": 19.5}}}, {"quantity": "the product's shortest bond from the centre to that ligand, in Å", "methods_and_checks": ["B3LYP-D4 in C-PCM water, with no outer waters. Each species' form was chosen by ωB97M-V, allowing for outer waters, and so needn't be its lowest without them, or in another method."], "members": [{"member": "Cr", "note": "In [CrF₅(OH)].", "B3LYP-D4": 1.739}, {"member": "Mo", "note": "In [MoOF₄(HF)].", "B3LYP-D4": 1.86}, {"member": "Ru", "note": "In [RuOF₄(HF)].", "B3LYP-D4": 1.834}, {"member": "W", "note": "In [WF₅(OH)].", "B3LYP-D4": 1.871}]}]}